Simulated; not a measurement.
{"formula": "CuBrCl3", "space_group": "P-1", "property": "relaxed structure and formation energy", "method": {"name": "r²SCAN+rVV10", "program": "dft", "known_error": "On crystals of molecules or chains in our tests, it missed measured formation enthalpies by 0.07 eV per atom and volumes by 3% on average. Its competing phases and elements may have used any of our builds. Put on one zero, their energies agreed within 0.13 meV per atom in nine of ten, but about one magnetic run in fifty ended in another state."}, "notes": ["The hull is built from a list of measured and predicted phases of these elements, in the same method. Most of those were relaxed by a learned potential and then loosely by DFT, which in a few left the potential's cell as it was.", "In our tests the cohesive energies of 22 transition metals missed by 0.4 eV per atom on average, and a compound carries its elements' errors in proportion.", "The cohesive energy is relative to free atoms, and not to free molecules.", "A label such as Cl1 counts that element's sites, in the structure's order.", "The formation energy is relative to fcc Cu, solid Br₂ and Cl₂ molecules.", "Our list of phases has no other structure of this formula, so none was compared."], "caution": "Some of these results are doubtful; see the notes after them.", "values": {"formation_energy_eV_per_atom": -0.461, "energy_above_hull_meV_per_atom": 75, "cohesive_energy_eV_per_atom": 2.37, "band_gap_eV": 0.0, "states_at_fermi_level_per_eV_per_atom": 0.09, "unenhanced_sommerfeld_coefficient_mJ_per_K2_per_mol_of_atoms": 0.22, "density_g_per_cm3": 3.42, "volume_Å3_per_atom": 24.26, "magnetic_order": "none", "dimensions_of_bonding": 0, "is_polar": false, "nearest_neighbours_Å": {"Cu–Cl": 2.15, "Br–Br": 2.36}, "neighbours": {"Cu": "5 Cl (4 at 2.15 to 2.22 and 1 at 2.91 Å), 1 Cu at 3.26 Å and 1 Br at 3.32 Å", "Br": "1 Br at 2.36 Å, 1 Cl at 2.78 Å (Br–Br–Cl 163°) and 1 Cu at 3.32 Å", "Cl1": "2 Cu at 2.21 and 2.22 Å (95° apart)", "Cl2": "1 Cu at 2.15 Å and 1 Br at 2.78 Å (Cu–Cl–Br 122°)", "Cl3": "2 Cu at 2.15 and 2.91 Å (93° apart)"}, "lowest_mixture_of_other_formulas": [{"formula": "CuCl2", "space_group": "C2/m", "share_of_atoms": 0.6, "formation_energy_eV_per_atom": -0.804, "structure_is_from": "the Materials Project"}, {"formula": "BrCl", "space_group": "Cmcm", "share_of_atoms": 0.4, "formation_energy_eV_per_atom": -0.132, "structure_is_from": "the Materials Project"}], "energy_above_that_mixture_meV_per_atom": 75}, "structure": {"cell": {"a": 6.003, "b": 5.589, "c": 8.342, "alpha": 62.68, "beta": 90.79, "gamma": 79.1}, "sites": [["Cu", "2i", 0.2435, 0.4263, 0.1196], ["Br", "2i", 0.0753, 0.8747, 0.4239], ["Cl", "2i", 0.1033, 0.3187, 0.9193], ["Cl", "2i", 0.3577, 0.5248, 0.3225], ["Cl", "2i", 0.4309, 0.8473, 0.8324]], "relaxed_in": "r²SCAN+rVV10", "before_relaxation": {"source": "a calculated one from the Alexandria database", "space_group": "P-1", "cell": {"a": 6.098, "b": 6.421, "c": 8.767, "alpha": 73.03, "beta": 89.23, "gamma": 76.06}, "sites": [["Cu", "2i", 0.2329, 0.4551, 0.1129], ["Br", "2i", 0.0485, 0.8856, 0.4114], ["Cl", "2i", 0.1148, 0.3154, 0.9308], ["Cl", "2i", 0.3196, 0.5786, 0.3044], ["Cl", "2i", 0.4422, 0.7825, 0.8444]]}}, "notes_on_the_results": {"notes": ["DFT reaches this structure both by itself and after a learned potential has taken the relaxation's first steps. No distortion of lower symmetry was looked for, except any that an order of spins or orbitals brings, so the crystal may be unstable against one.", "The states at the Fermi level are averaged over about 0.1 eV. Its bands overlap so little that this average may be what gives it most of them, so they and the Sommerfeld coefficient are only rough.", "Through its 1 Br and 5 Cl, Cu shares edges with 2 Cu.", "The strongest bonds, judged by their lengths, form separate Cu₂Cl₆ and Br₂ groups, and the shortest contact between those is Br–Cl at 2.78 Å.", "No lower state came from starting with parallel or opposed spins.", "Any gap is under 0.05 eV, as the valence and conduction bands touch or nearly do. They are at most 0.02 eV apart.", "Its bands, in r²SCAN+rVV10, touch or overlap only slightly, and that functional can close a real gap."]}, "run_times": {"relaxation_and_ground_state": ["The learned potential PET-MAD, first guess at the structure, which DFT may not use (10 atoms): 11 s on 4 vCPUs (AMD EPYC).", "r²SCAN+rVV10 single point, 14 runs: from 4 s (10 atoms, 45 k-points, spin-polarised) to 22 s (20 atoms, 48 k-points, spin-polarised, light settings) on 16 vCPUs, summing to 2.5 min.", "r²SCAN+rVV10 relaxation, 6 runs (10 atoms): from 7 s (45 k-points, 2 steps) to 27 s (75 k-points, 11 steps) on 16 vCPUs, summing to 94 s.", "r²SCAN+rVV10 single point with band energies, 3 runs (10 atoms, 196 k-points): from 11 s (bands at 30 k-points) to 18 s (bands at 476 k-points) on 16 vCPUs (Intel Xeon), summing to 41 s.", "Together these used 77 vCPU-minutes."]}}